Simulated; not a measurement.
{"formula": "NaFeTiO4", "space_group": "Pmc2_1", "property": "magnetic ground state among collinear orders", "method": {"name": "r²SCAN+U (U = 2.5 eV on Fe and 1.4 eV on Ti)", "program": "dft", "known_error": "On oxides and halides with a U in our tests, it told rightly whether a magnet has a net moment or is an antiferromagnet in 158 of 184, missed measured ordered moments by 0.3 μB on average, and gave an order to 10 of 11 that really have none. Its competing phases and elements may have used any of our builds. Put on one zero, their energies agreed within 0.13 meV per atom in nine of ten, but about one magnetic run in fifty ended in another state."}, "notes": ["The moments are spins alone, and a site's is that within a sphere whose radius is about 0.4 of its atom's shortest bond.", "A label such as Fe1 counts that element's sites, in the structure's order.", "In our tests on oxides, the gap in r²SCAN with a U missed measured ones by 0.5 eV on average, and was about as often too wide as too narrow."], "caution": "Some of these results are doubtful; see the notes after them.", "structure": {"cell": {"a": 2.97, "b": 10.726, "c": 9.185}, "sites": [["Na", "2a", 0, 0.0994, 0], ["Na", "2b", 0.5, 0.4049, 0.485], ["Fe", "2a", 0, 0.1373, 0.677], ["Fe", "2a", 0, 0.3544, 0.1622], ["Ti", "2b", 0.5, 0.1461, 0.3278], ["Ti", "2b", 0.5, 0.3624, 0.805], ["O", "2a", 0, 0.0359, 0.2713], ["O", "2a", 0, 0.2643, 0.3646], ["O", "2a", 0, 0.3274, 0.6679], ["O", "2a", 0, 0.4, 0.9435], ["O", "2b", 0.5, 0.0965, 0.5347], ["O", "2b", 0.5, 0.1826, 0.8195], ["O", "2b", 0.5, 0.2285, 0.1355], ["O", "2b", 0.5, 0.4689, 0.2221]], "relaxed_in": "r²SCAN+U (U = 2.5 eV on Fe and 1.4 eV on Ti)", "starting_structure": "a calculated one from the Alexandria database"}, "values": {"magnetic_order": "ferrimagnetic", "kind_of_order_is_decided_in_this_method": true, "net_moment_μB_per_formula_unit": 0.0, "site_moments_μB": {"Fe1": 4.0, "Fe2": -3.99, "O1": 0.07, "O2": -0.09, "O3": 0.1, "O4": -0.07, "O5": 0.18, "O6": 0.2, "O7": -0.21, "O8": -0.19}, "list_of_orders": [{"order": "spins opposed in none of the Fe1–Fe1 pairs at 2.97 Å, all of the Fe1–Fe2 pairs at 5.03 Å, half at 5.27 Å and all at 5.45 Å", "energy_meV_per_magnetic_atom": -4.7}, {"order": "the ground state's order (spins opposed in none of the Fe1–Fe1 pairs at 2.97 Å, all of the Fe1–Fe2 pairs at 5.03 Å, all at 5.27 Å and all at 5.45 Å)", "energy_meV_per_magnetic_atom": -4.5}, {"order": "spins opposed in none of the Fe1–Fe1 pairs at 2.97 Å, all of the Fe1–Fe2 pairs at 5.03 Å, half at 5.27 Å and none at 5.45 Å", "energy_meV_per_magnetic_atom": -3.5}, {"order": "parallel spins", "energy_meV_per_magnetic_atom": 0}, {"order": "spins opposed in all of the Fe1–Fe1 pairs at 2.97 Å, none of the Fe1–Fe2 pairs at 5.03 Å, none at 5.27 Å and none at 5.45 Å", "energy_meV_per_magnetic_atom": 2.3}]}, "ground_state": {"method": "r²SCAN+U", "program": "dft", "energy_above_hull_meV_per_atom": 8}, "notes_on_the_results": {"notes": ["By their coarse meshes of k-points, the list's energies can be several meV off.", "Its opposed Fe moments are equal, as in an antiferromagnet, and it counts as ferrimagnetic only because no symmetry relates their sites. Spins are parallel out to 2.97 Å, and opposed in all of the Fe1–Fe2 pairs at 5.03 Å and in all at 5.27 Å.", "No state is clearly lower than this one, of those found from 20 collinear starts. The list's distances and energies, per Fe, are from rougher runs with fewer k-points, on the structure relaxed from parallel spins. With the full k-points, and relaxed only where that promised a gain, this state lies 4.5 meV per Fe below parallel spins. Relaxing this order promised next to no gain, so its structure is the one to which the parallel start relaxed. The list leaves out further states, from −3.4 up."]}}